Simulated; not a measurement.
{"formula": "RbCuF5", "space_group": "P4/mmm", "property": "Bader charges", "method": {"name": "r²SCAN, with Bader's analysis of the density", "program": "our DFT code", "known_error": "In our tests on over 100 crystals, our DFT code's and VASP's mean charges of an element differed by 0.01 e in the median, and by about 0.3 e at most, in perchlorates, where our DFT code's match a calculation with all the electrons."}, "notes": ["A Bader charge is not an oxidation state: in a salt it's usually smaller, and in an alloy it also counts how the atoms share the space.", "Our own script averages the atoms' charges, and gives any maximum of the density on a bond between two like atoms of a non-metal or metalloid to those atoms.", "The remaining notes are on the crystal's structure and ground state.", "r²SCAN can choose the wrong magnetic order, or give one to a crystal that really has none."], "caution": "The crystal's structure or ground state is in some doubt; see the notes after the results.", "values": {"mean_charges_e": {"Rb": 0.95, "Cu": 1.84, "F": -0.56}, "mean_basin_volumes_Å3": {"Rb": 25.4, "Cu": 6.3, "F": 15.1}}, "structure": {"cell": {"a": 5.45, "c": 3.869}, "sites": [["Rb", "1a", 0, 0, 0], ["Cu", "1d", 0.5, 0.5, 0.5], ["F", "1c", 0.5, 0.5, 0], ["F", "4k", 0.2718, 0.2718, 0.5]], "relaxed_in": "r²SCAN", "starting_structure": "a calculated one from the Alexandria database"}, "ground_state": {"method": "r²SCAN", "program": "our DFT code", "energy_above_hull_meV_per_atom": 21, "magnetic_order": "antiferromagnetic"}, "notes_on_the_results": {"notes": ["The basins leave out 7% of the cell, where the density is under 0.001 electrons per bohr³.", "The remaining notes are on the crystal's structure and ground state.", "Without a U, the gap in r²SCAN of a compound with moments on an open d shell can be several times too narrow."]}, "run_times": {"this_property": ["Our DFT code, r²SCAN single point with Bader charges (14 atoms, 192 k-points, spin-polarised): 25 s on 4 vCPUs (Intel Xeon)."]}}